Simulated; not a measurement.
{"formula": "SrCuAlS3", "space_group": "P2_1/m", "property": "band gap", "method": {"name": "HSE06, without phonons or spin–orbit coupling, but for the values that name the coupling", "program": "dft", "known_error": "In our tests on 80 compounds of Cu or Ag, HSE06 missed the measured gap by 0.35 eV on average, and was usually too narrow."}, "structure": {"cell": {"a": 7.713, "b": 3.749, "c": 8.392, "beta": 106.39}, "sites": [["Sr", "2e", 0.2043, 0.25, 0.2541], ["Cu", "2e", 0.0737, 0.25, 0.5855], ["Al", "2e", 0.6684, 0.25, 0.15], ["S", "2e", 0.1222, 0.25, 0.8682], ["S", "2e", 0.5486, 0.25, 0.8559], ["S", "2e", 0.7555, 0.25, 0.45]], "relaxed_in": "r²SCAN", "starting_structure": "a calculated one from the Open Quantum Materials Database"}, "values": {"band_gap_eV": 2.19, "gap_type": "direct", "valence_top_at": "Γ", "conduction_bottom_at": "Γ", "least_direct_gap_eV": 2.19, "band_gap_with_spin_orbit_eV": 2.19}, "ground_state": {"method": "r²SCAN", "program": "dft", "energy_above_hull_meV_per_atom": 103, "band_gap_eV": 1.49, "magnetic_order": "none"}, "notes_on_the_results": {"notes": ["Spin–orbit coupling doesn't change the gap in r²SCAN on this structure, and so is taken not to change HSE06's."]}, "run_times": {"this_property": ["HSE06 single point with band energies (12 atoms, 72 k-points, bands at 3 k-points): 25 s on 16 vCPUs (AMD EPYC).", "r²SCAN+SOC single point with band energies (12 atoms, 36 k-points, with a search for the band edges over many further k-points): 13 s on 16 vCPUs (AMD EPYC).", "Together these used 10 vCPU-minutes.", "Of these, the runs added for a study of the band edges with spin–orbit coupling (methods run: r²SCAN+SOC) used 3.5 vCPU-minutes.", "A calculation may also rest on runs that weren't added for it."]}}